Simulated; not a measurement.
{"formula": "Cu3NbSe2S2", "space_group": "Cmm2", "property": "point defect", "of": {"defect": "F on S's site"}, "method": {"name": "HSE06 supercell at one k-point, with the atoms held where r²SCAN left them after a search in PBEsol, and corrected for its size", "program": "VASP 6.6.1, with our DFT code for the band gap and the permittivities, and pydefect 0.10.1 for the correction"}, "notes": ["Charges from +1 to −1 were calculated, in a supercell of 48 atoms whose images lie 9.8 Å apart. There, at one mean-value k-point, away from Γ, VASP relaxed eleven defect structures with PBEsol, and then, with r²SCAN, the best at each charge that the defect held. A relaxation stops, often at its first step in the second functional, once it is predicted to gain under 4 meV more in the first or 8 meV in the second, and that gain is counted. One that runs out of steps may have up to 50 meV left. The size correction (after Kumagai and Oba) uses a static permittivity of 6.8 to 6.9 by axis.", "Only the nearest neighbours are listed, so longer bonds may be left out.", "The remaining notes are on the crystal's structure and ground state.", "r²SCAN puts Cu's and Ag's filled d levels too high, so such a compound's gap is typically 0.6 to 1.1 eV too narrow, and can close."], "values": {"host_band_gap_eV": 2.32, "stable_charges": [1, 0], "transition_levels": [{"charges": "+1/0", "above_valence_band_eV": 1.43, "below_conduction_band_eV": 0.89}]}, "structure": {"cell": {"a": 7.763, "b": 8.004, "c": 5.568}, "sites": [["Cu", "2a", 0, 0, 0], ["Cu", "4c", 0.25, 0.25, 0.4815], ["Nb", "2a", 0, 0, 0.4952], ["Se", "4d", 0.2585, 0, 0.7445], ["S", "4e", 0, 0.2344, 0.2519]], "relaxed_in": "r²SCAN", "starting_structure": "a calculated one from the Materials Project"}, "ground_state": {"method": "r²SCAN", "program": "our DFT code", "energy_above_hull_meV_per_atom": 0, "magnetic_order": "none"}, "notes_on_the_results": {"notes": ["VASP then ran HSE06 on three of the defect's structures and on the perfect cell, with the atoms held. Those are the states that were stable in r²SCAN or might become so, and the hybrid hasn't tested any other charge. The valence-band top is the perfect cell's highest level, moved by r²SCAN's step from its k-point to the true top, and the gap of 2.3 eV is HSE06's by our DFT code.", "As the Fermi level rises through the gap, the defect's charge goes from +1 to 0. (+1/0) lies 1.43 eV above the valence-band top and 0.89 eV below the conduction-band bottom. No negative state was found to be stable in the gap (though the crossing (0/−1) lies only 0.07 eV inside the conduction band).", "Counting from the valence-band top, the study from r²SCAN's energies, in the same gap, has (+1/0) at 1.49 eV; (0/−1) at 2.22 eV.", "At a charge of +1, it has 1 Nb at 1.93 Å, where S had 1 Nb at 2.31 Å and 3 Cu at 2.33 Å (of which 3 Cu are now 2.70 to 2.82 Å away), and lies 0.3 Å off the site. At a charge of 0, with one unpaired electron and 82% of the atoms' spin on one Nb, it has 1 Nb at 2.00 Å and 1 Cu at 2.31 Å, where S had 1 Nb at 2.31 Å and 3 Cu at 2.33 Å (of which 2 Cu are now 2.64 to 3.21 Å away), and lies 0.7 Å off the site."], "on_the_method": {"known_error": "Twenty donors' levels were 0.13 eV from measured ones on average, but the eight deeper than 0.1 eV were 0.3 off and the worst 1.2."}}, "run_times": {"this_property": ["Our DFT code, r²SCAN single point (8 atoms, 48 k-points): 9 s on 4 vCPUs (AMD EPYC).", "Our DFT code, HSE06 single point with band energies (8 atoms, 54 k-points, bands at 7 k-points): 76 s on 16 vCPUs (AMD EPYC).", "Our DFT code, r²SCAN single point with band energies (8 atoms, 108 k-points, bands at 4 k-points): 10 s on 4 vCPUs (AMD EPYC).", "Our DFT code, r²SCAN DFPT Γ-point phonons, permittivity and Born charges with their ground state (8 atoms, 96 k-points, further k-points of its own for the field's response): 42 s on 16 vCPUs (AMD EPYC).", "pydefect, finite-size charge corrections, 12 runs: 2 to 3 s each on 4 vCPUs, summing to 27 s.", "Its runs, timed or not, include those on the perfect crystal, and the semilocal search for the defect's structures."]}}